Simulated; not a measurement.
{"formula": "MgPd8Sn2", "space_group": "Immm", "property": "optical response and colour of a metal", "method": {"name": "r²SCAN", "program": "dft", "known_error": "In our tests on 21 metals, its reflectance near 633 nm missed the measured one by 4 percentage points in the median, but by 19 to 28 in copper, TiN and AuAl₂, and in an earlier test by 38 in VN."}, "notes": ["The spectrum is that of independent particles, without local fields or spin–orbit coupling. The free electrons' damping isn't calculated, but taken as 0.1 eV. The transitions between bands are smeared by 0.1 eV, and their lifetimes, which would smooth peaks and dips, are left out.", "A reflectance is a flat surface's at normal incidence, and the colour is that of its mirror reflection in daylight. They and ε are means over polarisations. The film is free-standing and has that mean ε, and the sunlight is AM1.5G. The sphere is far smaller than the wavelength, and a value for a range is a mean over photon energy.", "The lowest plasmon is taken as the first energy at which ε₁ rises through zero with an ε₂ under 2, or under 5 if that zero is sharp."], "values": {"unscreened_plasma_energy_of_free_electrons_eV": 4.97, "least_unscreened_plasma_energy_over_polarisations_eV": 4.49, "polarisation_of_plasmon_and_onset": "along b", "lowest_plasmon_eV": null, "interband_onset_eV": null, "reflectance_percent": {"450 nm": 58, "550 nm": 61, "633 nm": 61, "650 nm": 61}, "permittivity_at_633_nm": {"ε1": -7.1, "ε2": 20}, "interband_ε2": {"0.5 eV": 47, "0.75 eV": 35, "1 eV": 35, "1.25 eV": 34, "1.5 eV": 25, "2 eV": 19, "3 eV": 9.3, "5 eV": 5.3}, "plasmonic_quality_−ε1/ε2_at_633_nm": 0.35, "colour_CIELAB": {"L*": 82, "a*": -1, "b*": 3, "C*": 3}, "sunlight_absorbed_by_an_opaque_piece_percent": 36, "daylight_through_a_10_nm_film_percent": 25, "width_of_hyperbolic_range_eV": 0.0, "absorption_of_a_small_sphere_in_water_um2_per_um3": {"400 to 700 nm": 19, "700 to 1350 nm": 4.8}, "mean_interband_ε2_from_800_to_2500_nm": 34}, "structure": {"cell": {"a": 4.144, "b": 7.244, "c": 12.082}, "sites": [["Mg", "2a", 0, 0, 0], ["Pd", "4h", 0, 0.2122, 0.5], ["Pd", "4j", 0.5, 0, 0.1504], ["Pd", "8l", 0, 0.2667, 0.1609], ["Sn", "4i", 0, 0, 0.318]], "relaxed_in": "r²SCAN", "starting_structure": "a calculated one from the Alexandria database"}, "ground_state": {"method": "r²SCAN", "program": "dft", "energy_above_hull_meV_per_atom": 38, "magnetic_order": "none"}, "notes_on_the_results": {"notes": ["The free electrons' plasma energy is 4.97 eV (5.0 along a, 5.4 along b and 4.5 along c). The plasmon is given for light polarised along b, where the crystal conducts best. That polarisation's ε₁ first rises through zero at 4.82 eV, but with an ε₂ of 5.4 that is too damped to count as a plasmon. That polarisation has no plasmon up to 24 eV.", "For light polarised along b, the ε₂ of the transitions between bands is already over 1 at 0.3 eV, the lowest energy that is looked at, so no onset is given.", "The absorption of a small sphere of it in water has no strong, clear peak between 0.5 and 5 eV, but rises to 74 μm² per μm³ by 5 eV. The sphere's plasmon needs ε₁ near −3.5 and a small ε₂.", "From 7.42 eV to 7.72 eV, ε₁ is negative for one polarisation and positive for another, and that is the widest of several such stretches. But to count as hyperbolic it has to be larger in size than ε₂ in both, and no such range is 0.05 eV wide. Within that stretch it comes nearest at 7.52 eV, where ε is 0.44 + 3.2i along a, −0.03 + 3.6i along b and 0.24 + 3.2i along c."]}, "run_times": {"this_property": ["r²SCAN single point with independent-particle optics (11 atoms, 324 k-points, 162-point k-mesh for the optics, 188 bands, k·p interpolation between the k-points): 2.9 min on 4 vCPUs (AMD EPYC)."]}}